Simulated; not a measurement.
{"formula": "TiSnS3", "space_group": "Pnma", "property": "band gap under pressure", "method": {"name": "r²SCAN+rVV10, from cells of slightly less and more volume with the shape and atoms relaxed, at 0 K", "program": "dft", "known_error": "In our tests of r²SCAN on nine mostly stiff crystals without moments, the gap's dE/d ln V was on average 1.0 eV from the measured one and its dE/dP 7 meV per GPa, though a soft crystal's error per GPa can be many times that."}, "notes": ["Its molecules, chains or layers are only weakly bound to one another, so the modulus, and any slope per GPa, is rough.", "The slopes leave out spin–orbit coupling, which can change them."], "caution": "The crystal's structure or ground state is in some doubt; see the notes after the results.", "values": {"gap_slope_with_pressure_meV_per_GPa": -86.6, "gap_slope_with_log_volume_eV": 2.9, "least_direct_gap_slope_with_log_volume_eV": 2.79, "hydrostatic_bulk_modulus_GPa": 33.5}, "structure": {"cell": {"a": 8.971, "b": 3.563, "c": 13.435}, "sites": [["Ti", "4c", 0.1566, 0.25, 0.0477], ["Sn", "4c", 0.0454, 0.25, 0.6714], ["S", "4c", 0.0139, 0.25, 0.8946], ["S", "4c", 0.1795, 0.25, 0.4915], ["S", "4c", 0.2581, 0.25, 0.2146]], "relaxed_in": "r²SCAN+rVV10", "starting_structure": "a calculated one from the Alexandria database"}, "ground_state": {"method": "r²SCAN+rVV10", "program": "dft", "energy_above_hull_meV_per_atom": 0, "band_gap_eV": 0.38, "band_gap_with_spin_orbit_eV": 0.38, "magnetic_order": "none"}, "notes_on_the_results": {"notes": ["With 1% less and more volume (steps of 0.01 in ln V), and the shape and atoms relaxed, the pressure changes by +0.35 and −0.32 GPa, which is a bulk modulus of 33.5 GPa. Each 1% of volume changes a by 0.48%, b by 0.12% and c by 0.40%.", "The r²SCAN+rVV10 gap changes by −30 meV when squeezed and by +28 meV when stretched, so dE/d ln V is 2.90 eV and dE/dP is −86.6 meV per GPa.", "The least direct gap changes by −29 meV when squeezed and by +27 meV when stretched, so its dE/d ln V is 2.79 eV and its dE/dP is −83.3 meV per GPa.", "The remaining notes are on the crystal's structure and ground state.", "In r²SCAN+rVV10, a gap as narrow as this crystal's is often half the real one, or less."]}, "run_times": {"this_property": ["r²SCAN+rVV10 relaxation in a fixed cell, 6 runs (20 atoms, 84 k-points): from 12 s (1 step) to 30 s (6 steps) on 16 vCPUs (AMD EPYC), summing to 2.1 min.", "r²SCAN+rVV10 single point with band energies, 3 runs (20 atoms, 60 k-points, bands at 29 k-points): 10 to 16 s each on 16 vCPUs (AMD EPYC), summing to 39 s.", "Together these used 44 vCPU-minutes."]}}